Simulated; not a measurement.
{"title": "The residual resistivity of amorphous NiAl", "composition, at.%": {"Ni": 50.0, "Al": 50.0}, "the perfect crystal": "NiAl (CsCl type), Pm-3m (221)", "series": ["The residual resistivity of amorphous Ni–Al", "The residual resistivity of NiAl (CsCl type) as it loses its order", "The residual resistivity of amorphous aluminides"], "method": "The Kubo–Greenwood formula, summed by our own script on the levels and velocities of plane-wave PAW DFT in VASP 6.6.1, in r²SCAN, PBEsol and LDA, all on structures that PBEsol relaxed at 400 eV on 2×2×2 k-points. Each method has one self-consistent run on each cell, on 8 other inequivalent k-points, at 400 eV, with a Gaussian smearing of 0.1 eV and the PBE PAW datasets Al and Ni. These cells have no spin, since PBEsol, begun with parallel moments, had kept none over 0.15 μB by the end of its relaxation, though its iterations can lose weak ones. A periodic cell conducts perfectly by itself, so each one's conductivity, as a mean over directions, was summed with an added scattering rate η of 0.1 to 0.5 eV (a Lorentzian's half width), and fitted to 1/(ρ + aη) + cη. The result is the cells' mean ρ, and the extrapolation is our own. The atoms are at rest, so it leaves out phonons, as well as grain boundaries, surfaces, spin–orbit coupling and localisation beyond the cell.", "structures found by": "Three glasses of 140 atoms in a cube were quenched on the learned potential PET-MAD-XS, which has no spin, with every mass set to 40 u. Each random packing was held at 3200 K for 4 ps, cooled to 960 K at a fixed volume, in 20 ps, and then further at zero pressure. The learned potential PET-MAD relaxed its atoms, and PBEsol then relaxed those and its volume. That is a far faster quench than any real one, and a deposited film may be less dense, differently ordered, partly crystalline or of several phases.", "our tests": "We haven't tested the size of the glass's cell, or the speed of its quench.", "lab check": "This method missed its lab check on glasses. r²SCAN (or PBEsol, for one with moments) was off by a factor of 1.5 on average, where our limit for passing is 1.35, against the measured resistivities of 14 amorphous alloys of transition metals with Si, Al or N. It was too low for 12 of them, and sevenfold too low for the richest in Si. It also put two of Ti with Si in the wrong order, among three pairs that differ only in composition. All were of two elements, only one had N, and none had Cu, Ru, Rh, Ir, B, C, O or two transition metals.", "results": {"r²SCAN": {"the residual resistivity, in µΩ·cm": 95.2, "the same from each cell alone, µΩ·cm": [101, 101, 83.9], "the same from η of 0.2 to 0.6 eV, µΩ·cm": 100, "states at the Fermi level, per eV and atom": 0.42, "the perfect crystal's states there": 0.38, "energy over the perfect crystal, eV per atom": 0.234}, "PBEsol": {"the residual resistivity, in µΩ·cm": 89.7, "the same from each cell alone, µΩ·cm": [94.7, 95.2, 79.3], "the same from η of 0.2 to 0.6 eV, µΩ·cm": 94.8, "states at the Fermi level, per eV and atom": 0.44, "the perfect crystal's states there": 0.39, "energy over the perfect crystal, eV per atom": 0.215}, "LDA": {"the residual resistivity, in µΩ·cm": 86.8, "the same from each cell alone, µΩ·cm": [91.5, 92.1, 77.0], "the same from η of 0.2 to 0.6 eV, µΩ·cm": 92.0, "states at the Fermi level, per eV and atom": 0.44, "the perfect crystal's states there": 0.39, "energy over the perfect crystal, eV per atom": 0.219}}, "the methods' range, as % of their mean": 9, "each element's rough share of the states at the Fermi level within the atoms' spheres, in r²SCAN, %": {"Ni": 91, "Al": 9}, "the relaxed cells, in PBEsol": {"density, g/cm³": 5.73, "the perfect crystal's density, g/cm³": 6.1, "swelling over the perfect crystal with as many atoms, % by volume (unsure by 0.5 points or more)": 6.4, "shortest and typical distance from an atom of the first element to the nearest of the second, Å": {"Al–Al": [2.46, 2.66], "Al–Ni": [2.21, 2.36], "Ni–Ni": [2.3, 2.47]}}, "the first cell": {"vectors, Å": [[12.028, 0.0, 0.0], [0.0, 12.028, 0.0], [0.0, 0.0, 12.028]], "atoms, Å": [["Al", 3.68, 0.95, 1.02], ["Al", 9.49, 10.32, 3.53], ["Al", 1.11, 6.96, 3.07], ["Al", 5.03, 1.45, 3.11], ["Al", 1.02, 9.47, 7.98], ["Al", 1.56, 9.5, 10.76], ["Al", 9.71, 7.82, 5.15], ["Al", 3.25, 0.43, 9.02], ["Al", 5.86, 1.62, 9.43], ["Al", 3.76, 5.63, 9.35], ["Al", 0.28, 9.23, 1.17], ["Al", 8.12, 5.66, 10.74], ["Al", 5.44, 5.72, 7.21], ["Al", 11.81, 4.39, 5.53], ["Al", 3.53, 10.07, 0.97], ["Al", 9.88, 10.37, 6.44], ["Al", 2.19, 9.5, 3.31], ["Al", 2.59, 4.0, 11.08], ["Al", 8.78, 7.79, 2.57], ["Al", 4.6, 7.7, 5.41], ["Al", 2.33, 2.98, 5.16], ["Al", 3.46, 8.86, 7.35], ["Al", 10.64, 0.0, 1.12], ["Al", 0.82, 5.73, 9.85], ["Al", 3.7, 3.0, 8.72], ["Al", 7.62, 4.07, 5.56], ["Al", 4.04, 8.29, 10.96], ["Al", 0.05, 9.44, 5.04], ["Al", 7.27, 7.47, 8.62], ["Al", 7.97, 11.41, 0.79], ["Al", 7.08, 9.84, 5.17], ["Al", 9.81, 2.49, 1.61], ["Al", 7.19, 1.31, 6.8], ["Al", 11.05, 6.79, 1.08], ["Al", 6.14, 7.42, 3.2], ["Al", 11.33, 0.69, 9.44], ["Al", 8.44, 10.73, 8.64], ["Al", 5.21, 5.86, 11.7], ["Al", 10.37, 5.68, 3.66], ["Al", 9.96, 6.71, 8.12], ["Al", 1.67, 4.26, 7.58], ["Al", 6.27, 9.36, 0.41], ["Al", 7.28, 6.95, 5.77], ["Al", 5.05, 9.79, 3.19], ["Al", 6.5, 3.72, 3.11], ["Al", 8.93, 7.82, 11.75], ["Al", 3.3, 5.52, 1.7], ["Al", 11.99, 0.96, 3.35], ["Al", 11.47, 2.5, 7.5], ["Al", 3.36, 0.51, 5.32], ["Al", 10.83, 9.45, 10.91], ["Al", 0.86, 6.87, 7.28], ["Al", 5.09, 11.08, 7.28], ["Al", 1.43, 11.82, 1.55], ["Al", 4.89, 11.53, 11.05], ["Al", 2.77, 5.68, 4.9], ["Al", 0.31, 11.93, 6.92], ["Al", 8.62, 5.21, 1.6], ["Al", 9.77, 1.98, 5.29], ["Al", 8.38, 1.68, 11.59], ["Al", 8.69, 1.34, 9.12], ["Al", 6.06, 9.71, 9.49], ["Al", 10.12, 3.76, 9.59], ["Al", 5.28, 2.78, 5.39], ["Al", 1.3, 1.57, 11.29], ["Al", 6.85, 3.73, 0.24], ["Al", 1.19, 4.02, 2.88], ["Al", 7.17, 11.82, 3.29], ["Al", 11.82, 3.99, 11.68], ["Al", 7.99, 4.95, 8.01], ["Ni", 11.79, 7.88, 9.27], ["Ni", 5.04, 3.71, 10.59], ["Ni", 0.08, 11.43, 11.43], ["Ni", 3.91, 10.07, 5.26], ["Ni", 4.83, 3.16, 1.28], ["Ni", 1.09, 5.52, 0.93], ["Ni", 8.43, 11.85, 5.3], ["Ni", 11.0, 8.25, 3.11], ["Ni", 9.42, 0.79, 3.15], ["Ni", 3.48, 11.53, 3.05], ["Ni", 11.4, 4.89, 7.88], ["Ni", 2.58, 11.13, 7.14], ["Ni", 9.81, 9.63, 1.16], ["Ni", 7.17, 11.89, 10.38], ["Ni", 10.84, 1.86, 11.38], ["Ni", 0.58, 3.17, 9.54], ["Ni", 7.62, 3.38, 9.87], ["Ni", 2.3, 7.94, 1.19], ["Ni", 2.31, 1.66, 3.14], ["Ni", 5.62, 11.49, 1.46], ["Ni", 7.34, 1.9, 4.39], ["Ni", 3.8, 4.1, 6.59], ["Ni", 11.78, 10.67, 2.89], ["Ni", 6.13, 3.41, 7.76], ["Ni", 3.62, 7.45, 3.3], ["Ni", 10.9, 10.46, 8.66], ["Ni", 6.0, 8.86, 7.0], ["Ni", 1.2, 11.42, 9.22], ["Ni", 8.91, 3.6, 3.51], ["Ni", 6.19, 5.49, 9.45], ["Ni", 7.4, 1.71, 1.82], ["Ni", 2.48, 3.09, 1.14], ["Ni", 5.94, 1.5, 11.89], ["Ni", 5.75, 0.09, 5.18], ["Ni", 2.11, 8.04, 5.35], ["Ni", 9.62, 11.67, 10.88], ["Ni", 9.04, 3.0, 7.41], ["Ni", 8.13, 9.8, 10.95], ["Ni", 2.56, 11.59, 11.31], ["Ni", 9.37, 8.55, 9.31], ["Ni", 6.56, 7.68, 10.82], ["Ni", 3.85, 3.83, 3.49], ["Ni", 2.28, 7.69, 9.26], ["Ni", 8.47, 8.64, 6.98], ["Ni", 1.4, 11.44, 4.61], ["Ni", 9.31, 3.92, 11.78], ["Ni", 0.23, 2.21, 1.41], ["Ni", 2.02, 1.77, 7.31], ["Ni", 10.94, 4.51, 1.74], ["Ni", 10.53, 6.13, 10.67], ["Ni", 7.14, 7.0, 1.06], ["Ni", 4.64, 1.39, 7.22], ["Ni", 11.07, 8.48, 7.03], ["Ni", 10.91, 11.77, 4.98], ["Ni", 3.57, 10.07, 9.4], ["Ni", 3.18, 6.46, 7.18], ["Ni", 9.89, 0.55, 7.31], ["Ni", 7.85, 5.83, 3.78], ["Ni", 4.71, 7.72, 1.13], ["Ni", 5.58, 5.46, 2.03], ["Ni", 3.7, 1.81, 10.9], ["Ni", 9.56, 5.45, 6.04], ["Ni", 2.73, 6.35, 11.4], ["Ni", 0.32, 1.86, 5.45], ["Ni", 5.43, 5.45, 4.76], ["Ni", 11.19, 3.1, 3.66], ["Ni", 7.33, 9.61, 2.51], ["Ni", 4.86, 7.65, 8.85], ["Ni", 11.88, 6.84, 5.13], ["Ni", 0.56, 7.52, 11.49]]}, "run_times": ["melting and quenching, on the learned potential PET-MAD-XS, 3 runs (140 atoms): 1,193 to 1,399 s each on 4 vCPUs (AMD EPYC).", "relaxations with the learned potential PET-MAD, and not DFT, 4 runs (140 to 212 atoms): 29 to 59 s each on 4 vCPUs (AMD EPYC).", "PBEsol test for moments, in VASP, 4 runs (140 to 212 atoms): 531 to 1,815 s each on 32 vCPUs (AMD EPYC).", "PBEsol relaxation, in VASP, 6 runs (140 to 212 atoms): 287 to 1,674 s each on 32 vCPUs (AMD EPYC, Intel Xeon).", "r²SCAN single point with optical matrix elements, in VASP, 6 runs (140 to 212 atoms): 1,075 to 4,125 s each on 32 vCPUs (AMD EPYC, Intel Xeon).", "PBEsol single point with optical matrix elements, in VASP, 6 runs (140 to 212 atoms): 539 to 1,746 s each on 32 vCPUs (AMD EPYC).", "LDA single point with optical matrix elements, in VASP, 6 runs (140 to 212 atoms): 1,065 to 4,057 s each on 32 vCPUs (AMD EPYC, Intel Xeon)."]}